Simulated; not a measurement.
{"formula": "TlGdZnSe3", "space_group": "Cmcm", "property": "Mössbauer parameters", "of": {"nucleus": "155Gd"}, "method": {"name": "r²SCAN+rVV10", "program": "dft", "known_error": "In our tests its isomer shifts missed 17 measured ones by 0.02 mm/s on average, of a range of 0.7."}, "notes": ["The parameters are for atoms at rest. Velocities are for the γ ray of 86.5 keV. The coupling is eQVzz, for the ground level's tabulated quadrupole moment Q of +1270 mb (Stone, IAEA, INDC(NDS)-0833, 2021).", "The isomer shift is against a source in SmPd₃, from the density at the nucleus by a straight line that is fitted to the measured shifts of 17 sites. Thirteen of those sites are in closely related silicides, and none is in an oxide. In our tests on three metals, Vzz was 0.4 to 1.6 times the measured one.", "Spin–orbit coupling is left out, which can move the gradients at and beside Tl and Gd. In our tests it moved some heavy elements' by next to nothing, and Bi's in Bi₂Se₃ by over half.", "The gradients are those of the magnetic state, whose order, uneven filling of the orbitals or slight distortion can give a site a gradient or an asymmetry that the structure's symmetry forbids.", "The remaining notes are on the crystal's structure and ground state.", "The gap in r²SCAN+rVV10 is typically 20 to 30% too narrow, by our tests.", "With spin–orbit coupling a gap in r²SCAN+rVV10 is usually too narrow, so it needn't be nearer the real one than the gap without.", "r²SCAN+rVV10 can choose the wrong magnetic order, or give one to a crystal that really has none."], "caution": "The crystal's structure or ground state is in some doubt; see the notes after the results.", "structure": {"cell": {"a": 4.111, "b": 14.351, "c": 10.936}, "sites": [["Tl", "4c", 0, 0.2512, 0.25], ["Gd", "4a", 0, 0, 0], ["Zn", "4c", 0, 0.5392, 0.25], ["Se", "4c", 0, 0.9347, 0.25], ["Se", "8f", 0, 0.3679, 0.5642]], "relaxed_in": "r²SCAN+rVV10", "starting_structure": "a calculated one from the Open Quantum Materials Database"}, "values": {"sites": {"Gd": {"isomer_shift_mm_per_s": 0.52, "quadrupole_coupling_mm_per_s": 2.52, "Vzz_1e21_V_per_m2": 5.73, "asymmetry": 0.15, "Vzz_axis": "towards a neighbouring Se"}}}, "ground_state": {"method": "r²SCAN+rVV10", "program": "dft", "energy_above_hull_meV_per_atom": 31, "magnetic_order": "antiferromagnetic"}, "notes_on_the_results": {"notes": ["No hyperfine field is given, since in our tests at Eu and Gd its contact part was 3 to 8 times the whole measured field.", "The remaining notes are on the crystal's structure and ground state.", "The ground state's band edges weren't searched for again with spin–orbit coupling, so its gap with that may be too wide."]}, "run_times": {"this_property": ["r²SCAN+rVV10 single point with electric field gradients (24 atoms, 72 k-points, spin-polarised): 90 s on 16 vCPUs (Intel Xeon)."]}}